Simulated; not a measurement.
{"formula": "Eu2W3O12", "space_group": "C2/c", "property": "the electronic and static permittivities, Born charges and optical vibrations at Γ", "method": {"name": "the dielectric response, starting from the crystal as relaxed in r²SCAN+D3", "program": "our DFT code", "run_in": "PBEsol+U", "as_run": ["Perturbation theory here doesn't take r²SCAN+D3 with spin, so the crystal was relaxed again in PBEsol+U, with a U of 8.8 eV on Eu and 6.2 eV on W. Its cell is then 0.7% larger, and its gap on the k-mesh is 2.83 eV."], "in_general": "Perturbation theory gives the electronic permittivity and Born charges, without dispersion corrections. Where it can't take the ground state's functional, the crystal is relaxed in another. Harmonic vibrations give the ions' part. Against measurements, r²SCAN's electronic permittivity was typically 5% off (HSE06's 2%), at worst 31% high or 66% low, and the top frequency 3%. Across 120 crystals, r²SCAN's static permittivity was typically 4% off below 20, and 21% above. Our DFT code gives the electrons' response and force constants. A repeat uses VASP. Our own scripts take slopes where VASP gives only forces or Berry phases, impose symmetry and sum rules, find the modes, and apply Gonze and Lee's formulas.", "caveats": ["In our tests on other crystals, without a U, PBEsol's electronic permittivity was typically 10% above measurement, and more at narrow gaps."]}, "notes": ["Our DFT code calculated the response to a field and the vibrations at Γ by perturbation theory in PBEsol+U, for the relaxed crystal, in its magnetic order."], "values": {"electronic_permittivity": 4.18, "static_permittivity": 11.7, "refractive_index": 2.044, "birefringence": 0.045, "lowest_optical_vibration_at_Γ_in_cm⁻¹": 35, "highest_vibration_at_Γ_without_the_longitudinal_shift_in_cm⁻¹": 937, "highest_vibration_at_Γ_with_the_longitudinal_shift_in_cm⁻¹": 955}, "structure": {"cell": {"a": 7.643, "b": 11.344, "c": 11.457, "beta": 109.31}, "sites": [["Eu", "8f", 0.1648, 0.1236, 0.0931], ["W", "4e", 0, 0.8682, 0.25], ["W", "8f", 0.1464, 0.3919, 0.5551], ["O", "8f", 0.0552, 0.2833, 0.4431], ["O", "8f", 0.0552, 0.4647, 0.9185], ["O", "8f", 0.1248, 0.2108, 0.8902], ["O", "8f", 0.137, 0.0444, 0.4551], ["O", "8f", 0.1698, 0.0419, 0.7222], ["O", "8f", 0.2271, 0.3153, 0.6989]], "relaxed_in": "r²SCAN+D3", "starting_structure": "a measured one from the Crystallography Open Database"}, "notes_on_the_results": {"notes": ["Perturbation theory here doesn't take r²SCAN+D3 with spin, so the crystal was relaxed again in PBEsol+U, with a U of 8.8 eV on Eu and 6.2 eV on W. Its cell is then 0.7% larger, and its gap on the k-mesh is 2.83 eV. In our tests on other crystals, without a U, PBEsol's electronic permittivity was typically 10% above measurement, and more at narrow gaps.", "Electronic permittivity ε∞, with the ions held: 4.20 along b, and from 4.08 to 4.26 in the plane of a and c, with a mean of 4.18. Well below the gap and above the vibrations, the mean gives a refractive index of 2.044, and the birefringence is 0.045.", "Born charges in e, as means over directions, with their range over an element's sites: Eu +4.59, W +4.89 to +5.21, O −2.31 to −1.73.", "Static permittivity, with the ions free and the cell held: 10.8 along b, and from 11.6 to 12.6 in the plane of a and c, with a mean of 11.7. Of the 7.49 that the ions add to the mean, 1.41 comes from the vibration at 157 cm⁻¹ (kinetic energy 48% Eu, 34% O and 18% W) and 1.29 from that at 151 cm⁻¹ (57% Eu, 25% O and 17% W). The lowest vibration that adds 0.1 or more is at 90 cm⁻¹ (83% W and 15% O), and adds 0.11. The polar vibrations' mean frequency, weighted by what each adds and taken over inverse squares, is 181 cm⁻¹. That leaves out those under 75 cm⁻¹, which together add only 0.10.", "Optical vibrations at Γ, without the longitudinal shift, run from 35 to 937 cm⁻¹, and number 99. The lowest one's kinetic energy is 53% W, 29% Eu and 18% O, and the highest one's 99% O. With the field that a long polar wave brings, the highest frequency in any direction is 955 cm⁻¹."]}, "run_times": {"this_calculation": ["Our DFT code, PBEsol+U single point, 2 runs (34 atoms, 24 k-points, spin-polarised): 44 to 96 s each on 4 vCPUs (AMD EPYC).", "Our DFT code, PBEsol+U single point (34 atoms, 96 k-points, spin-polarised): 77 s on 16 vCPUs (AMD EPYC).", "Our DFT code, PBEsol+U search for the lowest filling of the orbitals (34 atoms, 9 k-points, spin-polarised, light settings): 4.2 min on 4 vCPUs (AMD EPYC).", "Our DFT code, PBEsol+U relaxation (34 atoms, 24 k-points, spin-polarised, 8 steps): 2.3 min on 16 vCPUs (AMD EPYC).", "Our DFT code, PBEsol+U single point with band energies, 2 runs (34 atoms, 96 k-points, spin-polarised): 46 s (bands at 33 k-points) and 76 s (bands at 77 k-points) on 16 vCPUs (AMD EPYC).", "Our DFT code, PBEsol+U DFPT Γ-point phonons, permittivity and Born charges with their ground state (34 atoms, 45 k-points, 96-point k-mesh for the field's response in a reduced basis, spin-polarised): 67 min on 32 vCPUs (AMD EPYC).", "Together these used 38 vCPU-hours."]}}